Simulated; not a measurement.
{"formula": "Cu2MnGeSe4", "space_group": "Pmn2_1", "property": "surface energy and band edges", "of": {"face": "(2 1 0)", "termination": "Cu2MnGeSe4, with Cu2MnGeSe4 at 1.16 Å beneath it as cut"}, "method": {"name": "r²SCAN on a slab", "program": "dft"}, "notes": ["The cut breaks 3.9 Cu–Se (2.40 to 2.41 Å), 1.9 Ge–Se (2.40 Å) and 1.9 Mn–Se (2.56 Å) bonds per nm², for the two new faces together.", "The slab is bare and stoichiometric. A learned potential (PET-OMat) chose its cut and starting positions, from which r²SCAN relaxed it, with its middle held.", "The remaining notes are on the crystal's structure and ground state.", "r²SCAN can choose the wrong magnetic order, or give one to a crystal that really has none."], "caution": "Some of these results are doubtful; see the notes after them.", "structure": {"cell": {"a": 7.981, "b": 6.835, "c": 6.551}, "sites": [["Cu", "4b", 0.2489, 0.173, 0], ["Mn", "2a", 0, 0.3419, 0.4932], ["Ge", "2a", 0, 0.671, 0.9933], ["Se", "2a", 0, 0.3377, 0.881], ["Se", "2a", 0, 0.6884, 0.3602], ["Se", "4b", 0.241, 0.8423, 0.8661]], "relaxed_in": "r²SCAN", "starting_structure": "a calculated one from the Open Quantum Materials Database", "slab": {"atoms": 160, "thickness_A": 17.2, "surface_cell": {"a": 13.1, "b": 17.13, "gamma": 67.5}}}, "values": {"surface_energy_J_per_m2": null, "ionisation_energy_eV": null, "electron_affinity_eV": null}, "ground_state": {"method": "r²SCAN", "program": "dft", "energy_above_hull_meV_per_atom": 12, "magnetic_order": "antiferromagnetic"}, "notes_on_the_results": {"notes": ["The slab, or the cell that it's set against, may not have kept the crystal's state of spins and orbitals, since the slab has under a quarter of that cell's gap. So its figures are unreliable, and none is given as a value.", "The remaining notes are on the crystal's structure and ground state.", "Without a U, the gap in r²SCAN of a compound with moments on an open d shell can be several times too narrow."], "on_the_method": {"known_error": "None applies, since it gives no value."}}, "run_times": {"this_property": ["The learned potential PET-OMat, first guess at the structure, which DFT may not use (32 atoms): 8 s on 4 vCPUs (AMD EPYC).", "The learned potential PET-OMat, screening and relaxations of candidate slabs, 4 runs: from 11 s (at most 122 atoms) to 4.4 min (at most 96 atoms, 8 faces) on 16 vCPUs, summing to 8.0 min.", "r²SCAN relaxation in a fixed cell, 6 runs (spin-polarised, cell with vacuum): from 1.8 min (64 atoms, 9 k-points, 5 steps) to 7.5 min (96 atoms, 9 k-points, 5 steps) on 16 vCPUs (AMD EPYC), summing to 24 min.", "r²SCAN relaxation in a fixed cell (160 atoms, 9 k-points, spin-polarised, cell with vacuum, 6 steps): 16 min on 32 vCPUs (Intel Xeon).", "r²SCAN single point, 10 runs (spin-polarised): from 37 s (32 atoms, 45 k-points) to 15 min (96 atoms, 20 k-points, cell with vacuum) on 16 vCPUs (AMD EPYC), summing to 38 min.", "r²SCAN single point (160 atoms, 20 k-points, spin-polarised, cell with vacuum): 16 min on 32 vCPUs (AMD EPYC).", "r²SCAN single point with band energies, 4 runs (spin-polarised): from 24 s (32 atoms, 12 k-points, bands at 1 k-point) to 12 min (96 atoms, 9 k-points, bands at 14 k-points, cell with vacuum) on 16 vCPUs (AMD EPYC), summing to 21 min.", "r²SCAN single point with band energies (160 atoms, 20 k-points, bands at 14 k-points, spin-polarised, cell with vacuum): 37 min on 32 vCPUs (Intel Xeon).", "HSE06 single point with band energies (32 atoms, 8 k-points, bands at 2 k-points, spin-polarised): 2.0 min on 32 vCPUs (AMD EPYC).", "HSE06 single point, 2 runs (64 atoms, 4 k-points, spin-polarised, cell with vacuum): 12 to 13 min each on 16 vCPUs (AMD EPYC).", "Together these used 69 vCPU-hours.", "These runs were for 3 cuts of its faces together."]}}